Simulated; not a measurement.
{"formula": "Sc3N2", "space_group": "P-3m1", "property": "electric field gradients and quadrupole couplings", "method": {"name": "r²SCAN", "program": "dft", "known_error": "In our tests on 74 crystals, 83 quadrupole couplings of various elements lay typically 10% from the measured ones, and within 25% four times in five, though small ones can be far off."}, "notes": ["The gradients are for atoms at rest. Vzz is the tensor's principal value of largest size. A coupling is the size of eQVzz/h, for the isotope's tabulated quadrupole moment Q (Stone, IAEA, INDC(NDS)-0833, 2021). A site's number counts its element's sites in the structure's order."], "caution": "Some of these results are doubtful; see the notes after them.", "structure": {"cell": {"a": 3.211, "c": 7.921}, "sites": [["Sc", "1a", 0, 0, 0], ["Sc", "2d", "1/3", "2/3", 0.3133], ["N", "2d", "1/3", "2/3", 0.8304]], "relaxed_in": "r²SCAN", "starting_structure": "a calculated one from the Alexandria database"}, "values": {"sites": {"Sc1": {"Vzz_1e21_V_per_m2": -0.18, "asymmetry": 0.0, "Vzz_axis": "along c", "isotope": "45Sc", "quadrupole_coupling_size_MHz": 0.932, "highest_NQR_line_MHz": 0.2}, "Sc2": {"Vzz_1e21_V_per_m2": 0.23, "asymmetry": 0.0, "Vzz_axis": "along c", "isotope": "45Sc", "quadrupole_coupling_size_MHz": 1.24, "highest_NQR_line_MHz": 0.266}, "N": {"Vzz_1e21_V_per_m2": 0.62, "asymmetry": 0.0, "isotope": "14N", "quadrupole_coupling_size_MHz": 0.308, "highest_NQR_line_MHz": 0.231}}}, "ground_state": {"method": "r²SCAN", "program": "dft", "energy_above_hull_meV_per_atom": 13, "magnetic_order": "none"}, "notes_on_the_results": {"notes": ["At N, a coarser mesh of k-points may change the gradient by up to a quarter, or by 0.04 × 10²¹ V/m² where it is small."]}, "run_times": {"this_property": ["r²SCAN single point with electric field gradients (5 atoms, 6,561 k-points): 7 s on 16 vCPUs (AMD EPYC).", "r²SCAN single point with electric field gradients (5 atoms, 3,087 k-points): 13 s on 4 vCPUs (Intel Xeon).", "Together these used 2.7 vCPU-minutes."]}}